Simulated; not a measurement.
{"formula": "CaMgGe2O6", "space_group": "C2/c", "property": "point defect", "of": {"defect": "O vacancy", "site": ["O", "8f", 0.1355, 0.2633, 0.6591]}, "method": {"name": "r²SCAN supercell at one k-point, searched from several starting structures in PBEsol, corrected for its size, and set against HSE06's band edges", "program": "VASP 6.6.1, with our DFT code for the band edges and the permittivity, and pydefect 0.10.1 for the correction", "known_error": "Seven anion vacancies' levels were 0.6 eV from measured ones on average; formation energies were 0.5 eV off for Schottky and Frenkel pairs, nearly all in halides, and a like calculation of neutral oxygen vacancies was 0.8 eV off."}, "notes": ["The remaining notes are on the crystal's structure and ground state.", "The gap in r²SCAN is typically 20 to 30% too narrow, by our tests."], "caution": "Some of these results are doubtful; see the notes after them.", "values": {"host_band_gap_eV": 5.17, "stable_charges": [2, 0], "further_charges_may_be_stable": true, "transition_levels": [{"charges": "+2/0", "above_valence_band_eV": 2.53, "below_conduction_band_eV": 2.64}], "formation_energy_with_fermi_level_at_valence_band_top_eV": {"+2": -4.42, "+1": -1.33, "0": 0.63}, "formation_energy_with_fermi_level_in_mid_gap_eV": 0.63, "growth_for_these_energies": {"favours_the_defect": "most", "chemical_potentials_from_elements_at_0_K_eV": {"O": -2.92}, "in_equilibrium_with": ["elemental Ge", "solid Mg₂GeO₄ from the Materials Project", "solid Ca₂GeO₄ from the Materials Project"]}, "opposite_growth": {"chemical_potentials_from_elements_at_0_K_eV": {"O": -1.1}, "in_equilibrium_with": ["O₂ gas at 1000 K and 1 bar"], "adds_to_formation_energy_eV": 1.82}}, "structure": {"cell": {"a": 10.124, "b": 8.95, "c": 5.432, "beta": 105.28}, "sites": [["Ca", "4e", 0, 0.1949, 0.25], ["Mg", "4e", 0, 0.5886, 0.25], ["Ge", "8f", 0.2156, 0.0991, 0.7727], ["O", "8f", 0.1081, 0.4089, 0.1333], ["O", "8f", 0.1355, 0.2633, 0.6591], ["O", "8f", 0.1411, 0.0286, 0.0144]], "relaxed_in": "r²SCAN", "starting_structure": "a calculated one from the Materials Cloud three-dimensional crystals database, as copied in the data set Massive Atomic Diversity"}, "ground_state": {"method": "r²SCAN", "program": "our DFT code", "energy_above_hull_meV_per_atom": 0, "magnetic_order": "none"}, "notes_on_the_results": {"notes": ["Charges from +2 to 0 were calculated, in a supercell of 80 atoms whose images lie 10.1 Å apart. There, at one mean-value k-point, away from Γ, VASP relaxed ten defect structures with PBEsol, and then, with r²SCAN, the best at each charge that the defect held. A relaxation stops, often at its first step in the second functional, once it is predicted to gain under 4 meV more in the first or 8 meV in the second, and that gain is counted. One that runs out of steps may have up to 50 meV left. The size correction (after Kumagai and Oba) uses a static permittivity of 8.4 to 9.5 by axis. Of three sites it is on the one that is lowest at a charge of +2, by 0.59 and 2.38 eV in PBEsol. Its other charges were started only there, and on another site its levels may differ.", "Aligned by the mean electrostatic potential, HSE06's valence-band top lies 0.80 eV below r²SCAN's, and its conduction-band bottom 0.31 eV above r²SCAN's, whose gap is 4.07 eV with the supercell's settings. Unless it is said below, a deep level stays put while those edges move, so its depth changes by that edge's shift.", "The level (+2/0) takes more than one electron at once (negative U), and there the charge +1 lies 0.57 eV higher.", "At a charge of +2, one Ge atom nearby moves 1.2 Å away from the site, and then has 4 O at 1.71 to 1.86 Å. At a charge of 0, its nearest Ge (at first 1.71 Å away) moves about 0.3 Å inwards, and its nearest Mg (at first 2.06 Å away) moves about 0.15 Å outwards.", "No run was made at a negative charge, since the search stops where PBEsol shows no level of the defect's own for more electrons, so such a state isn't ruled out.", "O₂ is taken as no richer than at 1000 K and 1 bar, and all else is at 0 K. With the Fermi level less than 2.21 eV above the valence-band top its energy is below zero, so it would form until it had pushed the Fermi level back.", "Only the nearest neighbours are listed, so longer bonds may be left out. HSE06 often makes so wide a gap too narrow, by a few tenths of an eV or, in the widest, by over 2 eV, so levels may lie further from one edge or both than is given, and one just inside the true gap may be missed. The edges' error also passes into the formation energies of charged states, and of those with a shallow or localised carrier."]}, "run_times": {"this_property": ["Our DFT code, r²SCAN single point (20 atoms, 48 k-points): 13 s on 4 vCPUs (AMD EPYC).", "Our DFT code, HSE06 single point with band energies (20 atoms, 30 k-points, bands at 1 k-point): 58 s on 16 vCPUs (AMD EPYC).", "Our DFT code, r²SCAN single point with band energies (20 atoms, 90 k-points, bands at 4 k-points): 18 s on 4 vCPUs (AMD EPYC).", "Our DFT code, r²SCAN DFPT Γ-point phonons, permittivity and Born charges with their ground state (20 atoms, 48 k-points, further k-points of its own for the field's response): 53 s on 16 vCPUs (Intel Xeon).", "pydefect, finite-size charge corrections, 8 runs: 1 to 3 s each on 4 vCPUs (AMD EPYC), summing to 17 s.", "Its runs, timed or not, include those on the perfect crystal, and any on an element, but not those behind its hull of competing phases."]}}